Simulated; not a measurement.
{"formula": "Nb7Ru6B8", "space_group": "P6/m", "property": "Raman spectrum", "method": {"name": "harmonic modes at Γ, from force constants by perturbation theory in r²SCAN", "program": "The DFT code, with our own scripts for the modes and their symmetries", "known_error": "In our tests on 8 metals, half of 23 measured Raman lines were met within 2.1%, but three were 13 to 15% off."}, "notes": ["Only a few kinds of bond are examined in naming a mode's motion, so it may also stretch others.", "The lines' areas aren't calculated.", "The k-points can move a metal's low modes far: in our tests a denser mesh raised one by half in one metal, and made a large imaginary one real in another."], "caution": "Some of these results are doubtful; see the notes after them.", "values": {"lines_allowed_by_symmetry": 16, "strongest_line_cm-1": null, "strongest_line_percent_of_area": null, "strongest_line_efficiency_1e-9_per_cm_per_sr": null, "total_efficiency_1e-9_per_cm_per_sr": null, "lines": [{"frequency_cm-1": 149, "symmetry": "E1g", "kinetic_energy_and_motion": "Ru 67%, Nb 32%"}, {"frequency_cm-1": 153, "symmetry": "Ag", "kinetic_energy_and_motion": "Nb 65%, Ru 32%"}, {"frequency_cm-1": 157, "symmetry": "E2g", "kinetic_energy_and_motion": "Ru 65%, Nb 32%"}, {"frequency_cm-1": 188, "symmetry": "E1g", "kinetic_energy_and_motion": "Nb 64%, Ru 33%"}, {"frequency_cm-1": 190, "symmetry": "E2g", "kinetic_energy_and_motion": "Nb 70%, Ru 26%"}, {"frequency_cm-1": 212, "symmetry": "Ag", "kinetic_energy_and_motion": "Ru 68%, Nb 31%"}, {"frequency_cm-1": 223, "symmetry": "E2g", "kinetic_energy_and_motion": "Nb 54%, Ru 45%"}, {"frequency_cm-1": 247, "symmetry": "Ag", "kinetic_energy_and_motion": "Nb 88%"}, {"frequency_cm-1": 262, "symmetry": "E2g", "kinetic_energy_and_motion": "Ru 61%, Nb 37%"}, {"frequency_cm-1": 272, "symmetry": "Ag", "kinetic_energy_and_motion": "Ru 89%"}, {"frequency_cm-1": 494, "symmetry": "E2g", "kinetic_energy_and_motion": "B 95%; stretches Nb–B and Ru–B"}, {"frequency_cm-1": 504, "symmetry": "E2g", "kinetic_energy_and_motion": "B 97%; bends B₆ groups"}, {"frequency_cm-1": 517, "symmetry": "Ag", "kinetic_energy_and_motion": "B 95%; turns B₆ groups"}, {"frequency_cm-1": 566, "symmetry": "E1g", "kinetic_energy_and_motion": "B 97%; turns B₆ groups"}, {"frequency_cm-1": 581, "symmetry": "Ag", "kinetic_energy_and_motion": "B 99%; stretches B–B symmetrically"}, {"frequency_cm-1": 640, "symmetry": "E2g", "kinetic_energy_and_motion": "B 98%; stretches B–B"}], "optical_modes_by_where_symmetry_allows_them": {"Raman": "6Ag + 3E1g + 7E2g", "infrared": "4Au + 7E1u", "neither Raman nor infrared": "4Bg + 6Bu + 3E2u"}}, "structure": {"cell": {"a": 9.548, "c": 3.111}, "sites": [["Nb", "1a", 0, 0, 0], ["Nb", "6j", 0.0863, 0.3629, 0], ["Ru", "6k", 0.1543, 0.6404, 0.5], ["B", "2c", "1/3", "2/3", 0], ["B", "6k", 0.0653, 0.8467, 0.5]], "relaxed_in": "r²SCAN", "starting_structure": "a calculated one from the Materials Project"}, "ground_state": {"method": "r²SCAN", "program": "dft", "energy_above_hull_meV_per_atom": 0, "magnetic_order": "none"}, "notes_on_the_results": {"notes": ["In r²SCAN the crystal has no gap, so any laser would be in resonance.", "A separate calculation of its harmonic spectrum, by frozen waves, found no imaginary mode at its own wavevectors."]}, "run_times": {"this_property": ["r²SCAN DFPT Γ-point phonons with their ground state (21 atoms, 432 k-points): 64 min on 16 vCPUs (Intel Xeon)."]}}